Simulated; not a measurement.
{"fragment": "SiH4", "formula": "SiH4", "covered_by": "PF3*, 7 in the cell, or 4.4 a nm²", "face": "IrSi(011)", "about": "Part of a network of reactions for the thermal atomic layer deposition of IrSi on itself. The slab was cut from the crystal at rev-vdW-DF2's lattice (a = 5.556, b = 3.295, c = 6.265 Å), and is 7.4 Å thick, with its lowest 50% of atoms held and Si outermost. In rev-vdW-DF2 it had the lowest surface energy, by only 1 to 3%, of 38 endings of 9 low-index faces that aren't polar, each in its smallest cell, at chemical potentials midway between those of the film's equilibria with its two neighbouring solids. In rev-vdW-DF2's tests of this slab with Cl, CO and an adatom, a finer k-mesh than the energies' moved an energy of adsorption by up to 0.03 eV (1.6%), and more held layers by 0.07 eV (4.1%), where the percentages are of those energies' mean size.", "method": "Plane-wave PAW DFT in our DFT code. rev-vdW-DF2 made the structures and vibrations, from starts that learned potentials proposed, and r²SCAN+rVV10, optB88-vdW and RPBE are single points on those structures. optB88-vdW is close kin to rev-vdW-DF2, so their agreement shows little. RPBE has no dispersion, so it binds large fragments too weakly, to the slab and to each other. A star marks what is adsorbed. Energies are electronic, with no zero-point energy unless they say so. PET-MAD ran with D3 dispersion. The slab is Ir48Si48, with its lowest 48 atoms held, in a cell of 1.57 nm² by 25 Å, with a dipole correction. Its k-mesh is 2×2 shifted for structures and 2×2 shifted for energies, which are extrapolated from a Gaussian smearing of 0.2 eV. Each energy had a search for lower electronic states. rev-vdW-DF2's also tested for a magnet, and the other methods have spin only where it found one. In a bond or a structure the slab's atoms are marked (s) and the layer's (l), and z is from the slab's highest atom under the layer alone. Atoms count as bonded within 1.22 times the sum of their covalent radii plus 0.1 Å, and hollows of different stacking aren't told apart. Wavenumbers are with the slab held still, so by the reduced mass the stretch of a bond to one of its atoms is too low, by up to about half where that atom is much the lighter. The layer is held still too, so the stretch of a heavy atom's bond to one of its light atoms can be several times too low. The layer's copies are spectators, and whatever the equation names is added to them. Every structure has that same count, which stay whole on the slab but are arranged anew, and its energy is taken against the layer alone, as its own search arranged it, which needn't be the lowest way. What is added can squeeze the spectators into the rest of a small cell, which can cost more than on a wide face at this coverage. Only a metal atom that is added, bare or in a complex, may bond to spectators, and not if one of its ligands is their like. Any other bond to one counts as another species, and so as another step. Whether such a layer would form, or last at a process's temperature, isn't tested here.", "the_layer_alone_in_rev-vdW-DF2": {"copies_by_their_bonds": {"P to 1 Ir": 7}}, "known_errors": ["Against 9 binding energies of H, O and small molecules on Ru, Rh and Ir, derived from measurements, the mean absolute error was 0.33 eV (29% of the mean size) in rev-vdW-DF2, 0.49 (43%) in r²SCAN+rVV10, 0.33 (29%) in optB88-vdW and 0.29 (25%) in RPBE. In rev-vdW-DF2, all of them were too strong. RPBE's error is mostly that of NH₃ and two alkanes, which it binds too weakly or not at all. In rev-vdW-DF2, 7 differences between them of over 0.2 eV (0.61 on average) were 25% off, and 100% had the right sign. So rev-vdW-DF2 missed our pass mark (0.2 eV and 25%, with differences under 50% off and 85% right in sign). Trends between faces are barely tested. No measured case had a halogen, a precursor or a large ligand, or was on Mo or a compound.", "That check is of clean faces. Among spectators only two values were checked, water's binding among O on Ru and CO's barrier to burning among O on Rh (with 0.44 of a layer, against the measured 0.5), and the mean absolute error was 0.18 eV (20% of the mean size) in rev-vdW-DF2, 0.33 (37%) in r²SCAN+rVV10, 0.18 (21%) in optB88-vdW and 0.27 (30%) in RPBE. These are too few for a pass.", "A lower arrangement may exist. A fragment that is no step's reactant has seldom had such a start.", "Of 161 random states and tops on covered faces, a search twice as long from another seed found one lower by over 0.1 eV for 29 (18%), by 1.12 eV at most, and only a higher one for 25. It found one for 1 of the 2 that had none.", "In 14 random cases with no spin in the narrower cells, VASP's r²SCAN+rVV10 gave the saddles' heights over their two ends within 0.008 eV of this program's on average (1.0% of their mean size), and 0.04 eV at worst."], "search": "The learned potential PET-MAD relaxed 56 starts, and then 32 changes to the lowest. The starts brought the free molecule down onto the layer or into a hole in it, or took its poses from the clean face, so a lower form may lie behind a barrier. Some were set aside, as a spectator broke up (14 starts); it broke up (1 start). Another learned potential relaxed the lowest again. DFT relaxed 4 of the proposed structures.", "reaction": "SiH4(g) → SiH4*", "its_energy_eV": {"covered": {"rev-vdW-DF2": -0.24, "r²SCAN+rVV10": -0.26, "optB88-vdW": -0.34, "RPBE": 0.14, "range": "0.48 eV, 196% of their mean size (0.10 eV without RPBE)", "signs": "differ, but only by RPBE's"}, "clean": {"rev-vdW-DF2": -0.24, "r²SCAN+rVV10": -0.28, "optB88-vdW": -0.28, "RPBE": 0.14}}, "rise_from_the_clean_face_eV": {"rev-vdW-DF2": -0.01, "r²SCAN+rVV10": 0.02, "optB88-vdW": -0.07, "RPBE": 0.0, "range": "0.09 eV, of values near zero (0.09 eV without RPBE)", "signs": "too near zero to tell"}, "in_rev-vdW-DF2": {"bonded": "it lies clear of the slab", "bonded_on_the_clean_face": "no bond to the slab", "bonds_to_the_slab_Å": "none, and the nearest contact is 3.11 Å", "own_bonds_Å": {"Si1–H2": 1.49, "Si1–H3": 1.49, "Si1–H4": 1.5, "Si1–H5": 1.49}, "bader_charge_e": 0.03, "bader_charges_e": {"Si1": 2.62, "H2": -0.65, "H3": -0.65, "H4": -0.65, "H5": -0.65}, "work_function_eV": {"the_layer_alone": 5.32, "with_it": 5.3}, "wavenumbers_cm-1": "51 61 67 117 165 205 883 888 892 947 949 2137 2175 2184 2186", "to_the_nearest_spectators_Å": ["Si1–F(l) 3.27", "Si1–F(l) 3.44", "Si1–F(l) 3.55"], "structure_Å": "Si1 0.00 0.00 4.22; H2 -0.69 1.14 4.89; H3 1.46 0.05 4.51; H4 -0.20 0.10 2.74; H5 -0.57 -1.29 4.71; F(l) 0.95 -2.53 2.37; F(l) -2.90 -1.32 2.91; F(l) -0.77 3.06 2.59"}, "doubts": ["Some of these results are doubtful; see the notes after them."], "notes_on_the_results": {"doubts": ["In rev-vdW-DF2 3 of 5 starts of SiH4* on the clean face didn't stay as they were. The lowest of those became SiH3* + H*, 0.38 eV below the given state, which may be short-lived."]}, "run_times": ["a search for a fragment's layers with the learned potential PET-MAD (144 atoms): 4,819 s on 16 vCPUs (AMD EPYC).", "anneals by molecular dynamics, and relaxations with a learned potential, and not DFT (124 atoms): 102 s on one shared H100.", "relaxations with a learned potential, and not DFT, 2 runs (124 to 129 atoms): 1 to 2 s each on one shared H100.", "rev-vdW-DF2 relaxation of a slab in our DFT code, 8 runs (124 to 129 atoms): 164 to 479 s each on 16 vCPUs (AMD EPYC, Intel Xeon).", "rev-vdW-DF2 single point on a slab in our DFT code, with a search for lower electronic states, 3 runs (124 to 129 atoms): 37 to 571 s each on 16 vCPUs (AMD EPYC, Intel Xeon).", "a search for a fragment's poses with the learned potential PET-MAD (101 atoms): 160 s on 16 vCPUs (AMD EPYC).", "a search for a fragment's poses among spectators with the learned potential PET-MAD (129 atoms): 464 s on 16 vCPUs (Intel Xeon).", "r²SCAN+rVV10 single point on a slab in our DFT code, with a search for lower electronic states, 2 runs (124 to 129 atoms): 183 to 262 s each on 16 vCPUs (AMD EPYC).", "optB88-vdW single point on a slab in our DFT code, with a search for lower electronic states, 2 runs (124 to 129 atoms): 47 to 70 s each on 16 vCPUs (AMD EPYC).", "RPBE single point on a slab in our DFT code, with a search for lower electronic states, 2 runs (124 to 129 atoms): 34 to 53 s each on 16 vCPUs (AMD EPYC).", "rev-vdW-DF2 force constants of an adsorbate by finite differences in our DFT code (129 atoms): 582 s on 16 vCPUs (AMD EPYC)."]}